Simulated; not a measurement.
{"formula": "MnGaF5", "space_group": "C2/c", "property": "electronic permittivity and Born charges", "method": {"name": "HSE06 perturbation theory, with the ions held, on the structure from r²SCAN+U (U = 1.7 eV on Mn), in its magnetic order", "program": "dft", "known_error": "In our tests of HSE06 on 15 magnetic insulators, beside four in which it gave no value or didn't finish, the electronic permittivity was typically 6% from the measured one, and no crystal's mean error was much over 10%, except in two compounds of Eu, whose values were 20 and 51% too high."}, "notes": ["The indices and the reflectance, at normal incidence, hold well below the gap and above the vibrations, and the polarisability is by Clausius and Mossotti's relation. A single permittivity is a mean over directions, and the single index and the reflectance follow from the mean electronic permittivity. The principal indices are listed lowest first, and the birefringence is their spread.", "Tensors have x along a and y in the plane of a and b, and a Born tensor is that of the atom at its site's listed position, with a row for each direction of the field. An element's sites are numbered in the structure's order.", "The structure's stability wasn't tested in HSE06.", "The remaining notes are on the crystal's structure and ground state.", "In our tests on five chlorides and bromides, the gap in r²SCAN with a U was up to 1.5 eV too narrow. We have tested no fluoride, whose gap may be several eV too narrow.", "r²SCAN+U can choose the wrong magnetic order, or give one to a crystal that really has none."], "caution": "The crystal's structure or ground state is in some doubt; see the notes after the results.", "structure": {"cell": {"a": 8.595, "b": 6.227, "c": 7.412, "beta": 115.75}, "sites": [["Mn", "4e", 0, 0.4628, 0.25], ["Ga", "4a", 0, 0, 0], ["F", "4e", 0, 0.086, 0.25], ["F", "8f", 0.0209, 0.2972, 0.9688], ["F", "8f", 0.2374, 0.0337, 0.6266]], "relaxed_in": "r²SCAN+U (U = 1.7 eV on Mn)", "starting_structure": "a calculated one from the Alexandria database"}, "values": {"electronic_permittivity": 2.17, "refractive_index": 1.47, "principal_refractive_indices": [1.466, 1.472, 1.477], "birefringence": 0.012, "reflectance_below_the_gap": 0.036, "electronic_polarisability_Å3_per_formula_unit": 5.97, "electronic_permittivity_tensor": [[2.18, 0, 0.01], [0, 2.17, 0], [0.01, 0, 2.15]], "born_charges_e": [{"site": "Mn", "mean": 2.43, "tensor": [[2.51, 0, 0.03], [0, 2.36, 0], [0.05, 0, 2.41]]}, {"site": "Ga", "mean": 3.17, "tensor": [[3.15, -0.15, 0.03], [-0.06, 3.21, 0.14], [0, 0.13, 3.16]]}, {"site": "F1", "mean": -1.17, "tensor": [[-0.87, 0, 0.43], [0, -1.08, 0], [0.44, 0, -1.57]]}, {"site": "F2", "mean": -1.13, "tensor": [[-0.79, -0.11, 0.19], [-0.07, -1.52, 0.14], [0.2, 0.17, -1.09]]}, {"site": "F3", "mean": -1.08, "tensor": [[-1.61, -0.08, -0.44], [-0.05, -0.72, -0.02], [-0.44, -0.03, -0.91]]}]}, "ground_state": {"method": "r²SCAN+U", "program": "dft", "energy_above_hull_meV_per_atom": 10, "magnetic_order": "antiferromagnetic"}, "notes_on_the_results": {"notes": ["The remaining notes are on the crystal's structure and ground state.", "Only estimates put some other structures of this formula higher, so one may still be lower. They rest on stored DFT results in the DFT code's r²SCAN+U+rVV10, shifted by a fit to the scale of the DFT code's r²SCAN+U. Only the shift depends on structures that a learned potential relaxed."]}, "run_times": {"this_property": ["HSE06 single point (14 atoms, 16 k-points, spin-polarised): 18 s on 16 vCPUs (AMD EPYC).", "HSE06 DFPT permittivity and Born charges with their ground state (14 atoms, 16 k-points, further k-points of its own for the field's response, spin-polarised): 2.7 min on 16 vCPUs (AMD EPYC).", "Together these used 47 vCPU-minutes."]}}